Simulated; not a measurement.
{"formula": "V3RuRh2", "space_group": "Cmmm", "property": "plasma frequency and Fermi velocity", "method": {"name": "r²SCAN", "program": "The DFT code and BoltzTraP2 26.3.1", "known_error": "In our tests on 28 metals, its plasma frequencies missed the measured ones by 13% in the median and were mostly too high, most of all in the magnets Fe and FeSn, at 1.7 and 2.6 times the measured."}, "notes": ["BoltzTraP2 interpolated the bands from 3456 irreducible k-points. The sums over the Fermi surface are at 300 K, without spin–orbit coupling. The plasma frequency is Drude's, unscreened. All electrons are taken to have one mean free path λ, which isn't calculated. Correlations that make electrons heavier are left out.", "These are the figures of the magnetic order that is given, and can change much with that order.", "The remaining notes are on the crystal's structure and ground state.", "r²SCAN can give a metal moments that are too large, or that the real one lacks, and can choose the wrong order."], "caution": "The crystal's structure or ground state is in some doubt; see the notes after the results.", "structure": {"cell": {"a": 3.948, "b": 11.828, "c": 6.974}, "sites": [["V", "4k", 0, 0, 0.2477], ["V", "8n", 0, 0.3317, 0.2446], ["Ru", "4i", 0, 0.1647, 0], ["Rh", "2b", 0.5, 0, 0], ["Rh", "2c", 0.5, 0, 0.5], ["Rh", "4j", 0, 0.1666, 0.5]], "relaxed_in": "r²SCAN", "starting_structure": "a calculated one from the Alexandria database"}, "values": {"plasma_frequency_eV": 3.64, "rms_fermi_velocity_1e5_m_per_s": 2.81, "resistivity_times_mean_free_path_1e-16_ohm_m2": 11.9, "lowest_plasma_frequency_eV": 3.09, "highest_plasma_frequency_eV": 4.4, "resistivity_times_mean_free_path_along_best_axis_1e-16_ohm_m2": 7.99, "resistivity_times_mean_free_path_along_worst_axis_1e-16_ohm_m2": 17.6}, "ground_state": {"method": "r²SCAN", "program": "dft", "energy_above_hull_meV_per_atom": 72, "magnetic_order": "antiferromagnetic"}, "notes_on_the_results": {"notes": ["The plasma frequency is 4.40 eV along a, 3.30 along c and 3.09 along b, with a root mean square of 3.64. On their own k-mesh, these sums have 0.88 states per eV and atom at the Fermi level.", "The resistivity times λ is 7.99 × 10⁻¹⁶ Ω m² along a, 14.5 along c and 17.6 along b, with a harmonic mean of 11.9.", "The remaining notes are on the crystal's structure and ground state.", "A non-collinear magnetic order, of which none was calculated, is likely to be lower.", "In its magnetic order, a distortion strains the crystal by up to 0.2% and shifts atoms by up to 0.08 Å, which is averaged out in the structure that is given."]}, "run_times": {"this_property": ["r²SCAN single point with band energies, 33 runs (24 atoms, 320 k-points, spin-polarised): from 62 s (bands at 160 k-points) to 5.5 min (bands at 231 k-points) on 16 vCPUs, summing to 79 min.", "BoltzTraP2, band interpolation and Boltzmann transport, 4 runs (24 atoms, 44 bands): from 6 s (65 irreducible k-points) to 13 s (1,260 irreducible k-points) on 4 vCPUs, summing to 33 s.", "BoltzTraP2, band interpolation and Boltzmann transport (24 atoms, 44 bands, 3,456 irreducible k-points): 52 s on 32 vCPUs (AMD EPYC).", "Together these used 22 vCPU-hours."]}}